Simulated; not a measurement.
{"formula": "Ag3GaAl2", "space_group": "P2_1/m", "property": "Bader charges", "method": {"name": "r²SCAN, with Bader's analysis of the density", "program": "our DFT code", "known_error": "In our tests on over 100 crystals, our DFT code's and VASP's mean charges of an element differed by 0.01 e in the median, and by about 0.3 e at most, in perchlorates, where our DFT code's match a calculation with all the electrons."}, "notes": ["Sites are numbered by element in the order of the structure's list, and are given only where an element's atoms differ by 0.05 e or more.", "A Bader charge is not an oxidation state: in a salt it's usually smaller, and in an alloy it also counts how the atoms share the space.", "Our own script averages the atoms' charges, and gives any maximum of the density on a bond between two like atoms of a non-metal or metalloid to those atoms.", "Electrons between the atoms, as in an electride, count as an atom's unless the density has a maximum there."], "structure": {"cell": {"a": 5.521, "b": 4.865, "c": 7.554, "beta": 100.47}, "sites": [["Ag", "2e", 0.0244, 0.25, 0.1162], ["Ag", "2e", 0.2078, 0.25, 0.7826], ["Ag", "2e", 0.3643, 0.25, 0.4469], ["Ga", "2e", 0.7051, 0.25, 0.7801], ["Al", "2e", 0.5263, 0.25, 0.1124], ["Al", "2e", 0.8627, 0.25, 0.4453]], "relaxed_in": "r²SCAN", "starting_structure": "a calculated one from the Alexandria database"}, "values": {"mean_charges_e": {"Ag": -0.5, "Ga": -0.04, "Al": 0.77}, "charges_of_unlike_sites_e": {"Ag1": -0.41, "Ag2": -0.54, "Ag3": -0.55}, "mean_basin_volumes_Å3": {"Ag": 19.0, "Ga": 16.6, "Al": 13.0}}, "ground_state": {"method": "r²SCAN", "program": "our DFT code", "energy_above_hull_meV_per_atom": 62, "magnetic_order": "none"}, "notes_on_the_results": {"notes": ["The remaining notes are on the crystal's structure and ground state.", "Another structure of this formula, one from Alexandria in space group Pmmn, lies 36 meV per atom below the crystal."]}, "run_times": {"this_property": ["Our DFT code, r²SCAN single point with Bader charges (12 atoms, 450 k-points): 27 s on 16 vCPUs (Intel Xeon)."]}}